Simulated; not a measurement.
{"formula": "BaTbAgS3", "space_group": "C2/m", "property": "refractive index and optical absorption", "method": {"name": "r²SCAN+rVV10 by independent particles, moved to HSE06's gap, without excitons, local fields, phonons or spin–orbit coupling", "program": "our DFT code"}, "notes": ["The 4f electrons of Tb are held in the core, so every transition from or to them is missing, and the real crystal can absorb light below these onsets.", "The onsets share the error of HSE06's gap. In our tests on 80 compounds of Cu or Ag, HSE06 missed the measured gap by 0.35 eV on average, and was usually too narrow.", "Coordinates of k are in the reciprocal axes of the conventional cell.", "The remaining notes are on the crystal's structure and ground state.", "A real form can lie above another if it is made at high pressure or temperature. DFT can also misrank two forms, as r²SCAN puts rutile above anatase, and hcp Co above bcc.", "Tb is calculated as trivalent, with its 4f electrons held in the core, so their moment and levels are left out. Its PAW file is pslibrary's, regenerated with an added f projector that was set by agreement with VASP.", "r²SCAN+rVV10 puts Cu's and Ag's filled d levels too high, so such a compound's gap is typically 0.6 to 1.1 eV too narrow, and can close."], "caution": "Some of these results are doubtful; see the notes after them.", "structure": {"cell": {"a": 17.476, "b": 4.049, "c": 8.521, "beta": 102.96}, "sites": [["Ag", "4i", 0.0196, 0, 0.7099], ["Ba", "4i", 0.3649, 0, 0.929], ["Tb", "4i", 0.3364, 0, 0.4178], ["S", "2a", 0, 0, 0], ["S", "2d", 0, 0.5, 0.5], ["S", "4i", 0.1736, 0, 0.368], ["S", "4i", 0.1768, 0, 0.8058]], "relaxed_in": "r²SCAN+rVV10", "starting_structure": "a calculated one from the Materials Project"}, "values": {"refractive_index_at_long_wavelengths": 2.43, "electronic_permittivity": 5.91, "refractive_index_at_589_nm": 2.61, "refractive_index_at_589_nm_by_polarisation": {"nearly perpendicular to the bc plane": 2.56, "at 6° from c": 2.61, "along b": 2.65}, "birefringence_at_long_wavelengths": 0.022, "birefringence_at_589_nm": 0.084, "abbe_number": null, "onset_of_direct_absorption_at_1_per_μm_eV": 2.6, "onset_above_band_gap_eV": 0.79, "onset_of_direct_absorption_at_10_per_μm_eV": 3.51, "direct_absorption_at_589_nm_per_μm": 0.3, "efficiency_of_an_ideal_solar_cell_0.5_μm_thick_by_direct_absorption_percent": 10.6}, "ground_state": {"method": "r²SCAN+rVV10", "program": "our DFT code", "energy_above_hull_meV_per_atom": 21, "magnetic_order_without_4f_moments": "none"}, "notes_on_the_results": {"notes": ["Every transition is moved up by 0.64 eV, which makes the least direct gap 1.86 eV, as in HSE06. The band gap in HSE06 is 1.81 eV, and without phonons nothing is absorbed between the two.", "The transition across r²SCAN+rVV10's least direct gap, at the zone-boundary point k = (1, 0, 0), is forbidden or nearly so: its Kane energy 2|p|²/m is under 0.01 eV. The first transition at that point whose mean Kane energy is 1 eV or more lies 1.77 eV higher.", "Direct absorption that is under 1 per μm, but can still matter in a thick piece, begins at the least direct gap of 1.86 eV.", "Some polarisation reaches 1 per μm at 2.12 eV, and at 3.01 eV all of them do, a spread of 0.89 eV. The first polarisation lies along b and the last at 29° from a, 90° apart. In between, the strongest absorption falls back to 1.2 per μm, at 2.26 eV.", "Up to 9 eV, the mean ε₂, smoothed, has peaks of 6.6 at 4.6 eV and 7.9 at 7.5 eV.", "Light of 589 nm lies above the direct gap, so the index there is the real part of a complex one, which we haven't tested and which can change fast with the wavelength. The mean index rises by 0.1410 from 656 to 486 nm, for an Abbe number of 11.4, which doesn't count, since the crystal absorbs at or near those wavelengths.", "Sunlight (AM1.5G) offers 19.4 mA/cm² above the band gap of 1.81 eV, of which a film 500 nm thick on a mirror, with no reflection at its front, absorbs 7.8. With only the radiative loss of a perfect absorber with that gap, a film's efficiency would be 10.6%.", "The remaining notes are on the crystal's structure and ground state.", "The crystal lies 21 meV per atom above another structure of this formula, one from OQMD in space group Cmcm."], "on_the_method": {"known_error": "We have no test with 4f electrons held in the core, and in our tests on 54 other crystals with direct gaps over 1.2 eV, it missed the refractive index measured below the gap by 3% on average."}}, "run_times": {"this_property": ["Our DFT code, HSE06 single point with band energies (12 atoms, 64 k-points, bands at 3 k-points): 2.8 min on 16 vCPUs (AMD EPYC).", "Our DFT code, r²SCAN+rVV10 single point with independent-particle optics, 2 runs (12 atoms, 80 k-points): 35 s (1 k-point for the optics, 39 empty bands) and 7.7 min (75 empty bands) on 4 vCPUs (AMD EPYC).", "Together these used 78 vCPU-minutes."]}}